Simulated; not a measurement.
{"formula": "Th2N2Se", "space_group": "P-3m1", "property": "electric field gradients and quadrupole couplings", "method": {"name": "r²SCAN", "program": "dft", "known_error": "In our tests on 74 crystals, 83 quadrupole couplings of various elements lay typically 10% from the measured ones, and within 25% four times in five, though small ones can be far off."}, "notes": ["The gradients are for atoms at rest. Vzz is the tensor's principal value of largest size. A coupling is the size of eQVzz/h, for the isotope's tabulated quadrupole moment Q (Stone, IAEA, INDC(NDS)-0833, 2021).", "Spin–orbit coupling is left out, which can move the gradients at and beside Th. In our tests it moved some heavy elements' by next to nothing, and Bi's in Bi₂Se₃ by over half.", "We haven't compared a gradient at Th with measurement, so the known error doesn't cover it.", "The remaining notes are on the crystal's structure and ground state.", "The gap in r²SCAN is typically 20 to 30% too narrow, by our tests."], "caution": "The crystal's structure or ground state is in some doubt; see the notes after the results.", "values": {"sites": {"Th": {"Vzz_1e21_V_per_m2": 7.87, "asymmetry": 0.0, "isotope": "229Th", "quadrupole_coupling_size_MHz": 592, "highest_NQR_line_MHz": 178}, "N": {"Vzz_1e21_V_per_m2": -0.74, "asymmetry": 0.0, "Vzz_axis": "along c (towards a neighbouring Th)", "isotope": "14N", "quadrupole_coupling_size_MHz": 0.363, "highest_NQR_line_MHz": 0.272}, "Se": {"Vzz_1e21_V_per_m2": 5.11, "asymmetry": 0.0}}}, "structure": {"cell": {"a": 4.04, "c": 7.194}, "sites": [["Th", "2d", "1/3", "2/3", 0.2966], ["N", "2d", "1/3", "2/3", 0.6259], ["Se", "1a", 0, 0, 0]], "relaxed_in": "r²SCAN", "starting_structure": "a calculated one from the Materials Project"}, "ground_state": {"method": "r²SCAN", "program": "dft", "energy_above_hull_meV_per_atom": 0, "magnetic_order": "none"}, "notes_on_the_results": {"notes": ["By Löwdin's projections, N's p orbital along the axis of Vzz holds 1.38 electrons, and the two across it 1.36 each on average. These counts move charge from anions to cations, so they compare only between sites with like neighbours, and to about 0.03 electron. In our tests an imbalance of under 0.2 electron followed the gradient poorly.", "The remaining notes are on the crystal's structure and ground state.", "Learned potentials relaxed some other structures of this formula and put them higher, and DFT didn't calculate them, so one may still be lower."]}, "run_times": {"this_property": ["r²SCAN single point with electric field gradients (5 atoms, 450 k-points): 8 s on 4 vCPUs (AMD EPYC).", "r²SCAN single point (5 atoms, 450 k-points): 9 s on 4 vCPUs (AMD EPYC).", "Together these used 68 vCPU-seconds."]}}